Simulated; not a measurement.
{"film": "amorphous Ga₂O₃", "defect": "one H in an oxygen vacancy", "method": "Plane-wave PAW DFT in VASP 6.6.1, with the potentials In_d, Ga_d_GW, Zn, O and H, at 450 eV, in a periodic amorphous cell of about 72 metal atoms, made self-consistent at the one k-point (¼, ¼, ¼). Each run begins with a rough one in PBEsol, which in a charged cell gives a BRMIX warning, as it starts from neutral atoms. Every run is a single point at a structure that r²SCAN relaxed in our DFT code, in a cell that a learned potential had quenched. A defect's structure is a minimum from a search about one site. It needn't be the lowest there, nor its charge the stable one. The cell has one defect for about 100 O, and a uniform background cancels any charge. Its O are matched to the perfect film's by the least movement, which also names any vacant site, and a distance from the defect is from the nearest of that site and its H. r²SCAN and LAK are meta-GGAs, and HSE06 is a screened hybrid. A shift is a core electron's binding energy, as XPS sees it, less its element's mean in the perfect cell. An initial-state shift has no hole, and is that of the depth of r²SCAN's 1s level, for the metals too. A shift with the hole comes from the cost in total energy of taking an electron from one atom's O 1s, In 3d, Ga 2p or Zn 2p shell and out of the cell, while the valence electrons relax, without spin, and the atoms and the other core electrons are held. That cost less the 1s level's depth is set against its mean over eight O, or two atoms of that metal, drawn at random from the perfect cell, and the difference is added to the initial-state shift. A defect's cell is aligned with the perfect one on the levels of the half of the atoms that lie furthest from the defect. The atoms described are any hydroxyl's O, the nearest metal to any H on metal and, where electrons are trapped, the nearby metal or pair of metals whose spheres gain most s electrons in r²SCAN. Beside an H, those must also match the metals that hold the electrons in our DFT code. If that leaves no O or no metal, the most changed one is added, which is that within 4 Å whose 1s level the defect moves most, up or down. In, Ga and Zn count as bonded to O within 2.65, 2.35 and 2.5 Å, and to H within 2.45, 2.2 and 2.25, and H to O within 1.3.", "film's_making": "The film is modelled by 8 cubic, periodic and stoichiometric cells of 180 atoms, with no surface and no hydrogen of their own. A learned potential cooled each from a melt, at 10 K/ps from 1,900 to 700 K, at no pressure. r²SCAN relaxed the cells to zero pressure, though a cube keeps a shear stress of about 1 GPa, and aged them: it put a vacancy (neutral, and +2) or a proton at each O, or a hydride beside each metal atom, relaxed, undid that and relaxed again, and kept any form that was over 0.04 eV lower with no O–O or metal–metal bond. A wider search can still find lower ones. A sputtered or ALD film isn't made so, and its structure may differ.", "known_errors": "An initial-state shift can have the wrong sign beside a defect: in our first 450 or so defects, r²SCAN's hole added 0.4 to 1.0 eV at a hydroxyl, and took 0.3 to 1.0 eV from a metal with trapped electrons, 0.2 ± 0.1 from a hydride's metal and 0.1 ± 0.2 from an O beside a vacancy. Beside a charged defect that was alone, with no free carriers, the shifts would be roughly 0.2 eV higher for each positive charge and lower for each negative one, which can be 100% of them, and that isn't added. The few drawn atoms leave the zero of the shifts with a hole unsure by about 0.04 eV, or 8% of a shift of 0.5 eV. In five defects' cells, a cutoff of 600 eV or four k-points moved r²SCAN's shifts by at most 0.01 eV, or 2% of their mean size. Between gases, such shifts were within about 5% of those of PySCF with all electrons, though each metal had only two or three gases. No larger cell was tried, and no second code has repeated a film.", "lab_check": "Against hydroxyls' measured O 1s shifts in eight crystalline hydroxides and oxyhydroxides, r²SCAN's were 14% (0.16 eV) off on average, mostly too small, which passes our bar of 25%. LAK's and HSE06's were 12% off. In amorphous InGaZnO₄, ZnGa₂O₄ and ZnAl₂O₄, seven separations of O 1s from a metal's line, less the same in that metal's own oxide, were 92% (0.23 eV) off in r²SCAN, which misses that bar, though the sources themselves scatter by 0.1 to 0.3 eV. The shifts of metal–metal bonds in GaSe and InSe had the right sign and were 33% too small, but are too few for a test. No shift at a vacancy or a hydride was checked.", "series": "XPS shifts: single H atoms in oxygen vacancies in amorphous Ga₂O₃", "cell": {"name": "cell 3, site 165", "atoms_with_no_defect": "Ga72 O108", "side_Å": 12.74, "film's_density_g/cm³": 5.26}, "charge": "−1", "hydrogen_is": "H on metal", "metals_about_the_vacant_site_in_the_perfect_film": "Ga3", "atoms_within_4_Å_of_the_defect_or_described_below,_by_their_numbers_in_this_cell,_xyz_in_Å": "the vacant site: 0.25 0.12 0.02; H 179: 0.00 0.00 0.00; Ga 54: -1.23 -0.59 -0.88; Ga 68: 0.00 0.84 1.47; O 167: 1.89 0.85 1.12; Ga 50: 2.57 0.66 -0.54; O 75: -0.39 0.02 -2.52; O 78: -0.36 -2.43 -0.68; O 135: -1.81 0.32 1.79; O 83: -2.46 0.91 -0.83; O 77: -0.66 2.57 1.15; O 147: 2.45 -0.81 -1.59; O 177: 1.69 2.09 -1.54; O 140: -0.66 -1.96 2.24; O 170: 0.50 0.36 3.19; Ga 30: 0.48 1.61 -2.82; O 136: -2.80 -1.56 -0.25; Ga 31: -0.86 -3.20 0.95; Ga 2: 2.97 -0.24 2.19; Ga 8: -2.57 1.98 1.55; O 93: 2.26 -1.94 2.40; Ga 26: 1.04 -3.25 -1.67; Ga 35: -2.18 -1.01 3.03; Ga 4: 0.10 4.01 0.26; Ga 51: -2.53 2.05 -2.25; O 91: -0.92 2.80 -2.70; Ga 40: -0.48 4.47 -1.98", "about_this_form": ["Its H is bonded as at charge +1, and metals nearby trap the two further electrons. Except in Ga-rich films with no In, such forms nearly always lie over their site's form at +1 in HSE06, even with the Fermi level at the conduction edge."], "atoms": [{"line": "O 1s of atom 167", "is": "the most changed O within 4 Å", "neighbours_(and_how_many_O_each_metal_has)": "Ga at 1.80 Å (4 O), Ga at 1.87 Å (4 O), Ga at 1.93 Å (4 O)", "from_the_defect_Å": 2.11, "in_the_perfect_film": "Ga at 1.83 Å (4 O), Ga at 1.87 Å (5 O), Ga at 2.19 Å (5 O)", "moved_from_there_Å": 0.47, "initial-state_shift_in_r²SCAN_eV": 0.08, "of_which_the_change_from_the_perfect_film_eV": 0.71, "shift_with_the_hole_eV": {"r²SCAN": 0.08, "LAK": 0.07, "HSE06": 0.1}}, {"line": "Ga 2p of atom 54", "is": "the nearest metal to an H on metal", "neighbours": "O at 1.94, 1.95, 1.95 and 2.05 Å; H at 1.62 Å; nearest metal Ga at 2.93 Å", "from_the_defect_Å": 1.62, "in_the_perfect_film": "O at 1.81, 1.91, 1.96, 2.03 and 2.09 Å; nearest metal Ga at 2.94 Å", "moved_from_there_Å": 0.08, "initial-state_shift_in_r²SCAN_eV": 0.37, "of_which_the_change_from_the_perfect_film_eV": 0.38, "shift_with_the_hole_eV": {"r²SCAN": 0.16, "LAK": 0.21, "HSE06": 0.16}}, {"line": "Ga 2p of atom 40", "is": "a metal with a share of the trapped electrons", "neighbours": "O at 1.87, 1.87 and 1.88 Å; nearest metal Ga at 2.36 Å", "from_the_defect_Å": 4.85, "in_the_perfect_film": "O at 1.82, 1.84, 1.84 and 1.85 Å; nearest metal Ga at 2.94 Å", "moved_from_there_Å": 0.34, "s_electrons_gained_in_r²SCAN": 0.12, "initial-state_shift_in_r²SCAN_eV": -0.26, "of_which_the_change_from_the_perfect_film_eV": 0.07, "shift_with_the_hole_eV": {"r²SCAN": -0.62, "LAK": -0.67, "HSE06": -0.68}}, {"line": "Ga 2p of atom 4", "is": "a metal with a share of the trapped electrons", "neighbours": "O at 1.86, 1.90 and 1.98 Å; nearest metal Ga at 2.36 Å", "from_the_defect_Å": 3.91, "in_the_perfect_film": "O at 1.80, 1.87, 1.87 and 1.88 Å; nearest metal Ga at 2.90 Å", "moved_from_there_Å": 1.32, "s_electrons_gained_in_r²SCAN": 0.11, "initial-state_shift_in_r²SCAN_eV": 0.06, "of_which_the_change_from_the_perfect_film_eV": -0.04, "shift_with_the_hole_eV": {"r²SCAN": -0.28, "LAK": -0.32, "HSE06": -0.3}}], "other_atoms_within_4_Å": {"columns": "the atom (and its neighbours), its distance from the defect in Å, its initial-state shift in r²SCAN, and the change in that from the perfect film, in eV", "rows": ["Ga 68 (4 O and 1 H, was 5 O) 1.64 -0.20 0.27", "Ga 50 (4 O, was 5 O) 2.45 -0.29 0.26", "O 75 (Ga3) 2.55 0.25 0.07", "O 78 (Ga3) 2.55 0.16 0.34", "O 135 (Ga3) 2.57 -0.63 -0.04", "O 83 (Ga3) 2.75 -0.29 0.02", "O 77 (Ga3) 2.85 -0.07 -0.18", "O 147 (Ga2, was Ga3) 2.88 -0.45 -0.41", "O 177 (Ga3) 2.90 0.15 0.17", "O 140 (Ga3) 3.04 -0.46 0.08", "O 170 (Ga3) 3.19 -0.33 0.04", "Ga 30 (4 O) 3.21 -0.05 0.06", "O 136 (Ga3) 3.22 0.12 0.06", "Ga 31 (4 O) 3.44 0.12 0.08", "Ga 2 (4 O) 3.50 -0.41 -0.09", "Ga 8 (5 O) 3.59 -0.39 -0.19", "O 93 (Ga3) 3.74 -0.05 -0.18", "Ga 26 (5 O) 3.79 0.33 0.39", "Ga 35 (5 O, was 4 O) 3.87 -0.55 -0.18", "Ga 51 (4 O) 3.96 -0.15 -0.01", "O 91 (Ga3) 4.00 0.02 -0.21"]}, "initial-state_shifts_in_r²SCAN_of_the_cell's_107_O": {"mean_change_from_the_perfect_film_of_the_13_within_4_Å_eV": 0.04, "greatest_eV": {"here": 0.81, "at_the_same_sites_in_the_perfect_film": 0.91}, "number_over_+0.8_eV": {"here": 2, "at_the_same_sites_in_the_perfect_film": 1}}, "rough_addition_to_the_shifts_beside_the_defect_if_it_were_alone,_with_no_background_or_free_carriers,_as_a_point_charge_in_the_film's_calculated_static_permittivity_eV": -0.24, "mean_seconds_for_one_hole_on_16_vCPUs,_with_the_last_two_starting_from_r²SCAN's_orbitals": {"the start in PBEsol": 222, "r²SCAN": 308, "LAK": 340, "HSE06": 2485}, "run_times": ["r²SCAN ground state, with core levels and field gradients, in VASP, 2 runs (180 atoms): 475 to 1,374 s each on 16 vCPUs (AMD EPYC, Intel Xeon).", "single points with a core hole in r²SCAN, then LAK, then HSE06, in VASP, 4 runs (180 atoms): 3,111 to 3,625 s each on 16 vCPUs (AMD EPYC, Intel Xeon).", "LAK ground state, with core levels and field gradients, in VASP (180 atoms): 934 s on 16 vCPUs (AMD EPYC).", "HSE06 ground state, with core levels and field gradients, in VASP (180 atoms): 2,575 s on 16 vCPUs (Intel Xeon)."]}